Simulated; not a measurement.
{"formula": "Zr6RuIn2", "space_group": "P-62m", "property": "Bader charges", "method": {"name": "r²SCAN, with Bader's analysis of the density", "program": "our DFT code", "known_error": "In our tests on over 100 crystals, our DFT code's and VASP's mean charges of an element differed by 0.01 e in the median, and by about 0.3 e at most, in perchlorates, where our DFT code's match a calculation with all the electrons."}, "notes": ["Sites are numbered by element in the order of the structure's list, and are given only where an element's atoms differ by 0.05 e or more.", "A Bader charge is not an oxidation state: in a salt it's usually smaller, and in an alloy it also counts how the atoms share the space.", "Our own script averages the atoms' charges, and gives any maximum of the density on a bond between two like atoms of a non-metal or metalloid to those atoms.", "Electrons between the atoms, as in an electride, count as an atom's unless the density has a maximum there."], "caution": "The crystal's structure or ground state is in some doubt; see the notes after the results.", "structure": {"cell": {"a": 8.195, "c": 3.398}, "sites": [["Zr", "3f", 0.391, 0, 0], ["Zr", "3g", 0.7495, 0, 0.5], ["Ru", "1a", 0, 0, 0], ["In", "2d", "1/3", "2/3", 0.5]], "relaxed_in": "r²SCAN", "starting_structure": "a calculated one from the Alexandria database"}, "values": {"mean_charges_e": {"Zr": 0.94, "Ru": -2.42, "In": -1.6}, "charges_of_unlike_sites_e": {"Zr1": 0.89, "Zr2": 0.98}, "mean_basin_volumes_Å3": {"Zr": 18.8, "Ru": 26.4, "In": 29.4}}, "ground_state": {"method": "r²SCAN", "program": "our DFT code", "energy_above_hull_meV_per_atom": 47, "magnetic_order": "ferromagnetic", "kind_of_order_is_decided_in_this_method": false}, "notes_on_the_results": {"notes": ["The remaining notes are on the crystal's structure and ground state.", "The magnetic order is undecided, since the lowest states are too close to rank with confidence. DFT often gives a metal weak moments that the real one lacks, so this one's may not be real."]}, "run_times": {"this_property": ["Our DFT code, r²SCAN single point with Bader charges (9 atoms, 540 k-points, spin-polarised): 2.5 min on 4 vCPUs (AMD EPYC)."]}}